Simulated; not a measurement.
{"formula": "RbTl2UTe4", "space_group": "P2/m", "property": "magnetic ground state among collinear orders", "method": {"name": "r²SCAN+rVV10", "program": "dft", "known_error": "On compounds of Ce, Yb and the actinides in our tests, it told rightly whether a magnet has a net moment or is an antiferromagnet in 29 of 41, and gave moments to 30 of 43 that have no magnetic order. Its competing phases and elements may have used any of our builds. Put on one zero, their energies agreed within 0.13 meV per atom in nine of ten, but about one magnetic run in fifty ended in another state."}, "notes": ["The moments are spins alone, and a site's is that within a sphere whose radius is about 0.4 of its atom's shortest bond.", "A label such as Te1 counts that element's sites, in the structure's order.", "The values with spin–orbit coupling rest on a further run, with no atom moved and the spins started along c. All the others leave it out. A small change in an actinide's spin doesn't show that the coupling matters little.", "A partly filled 5f shell has several states in r²SCAN, and a calculation can end in one that is up to 0.1 eV per atom above the lowest, with another gap and another ranking of the magnetic orders. In our tests, r²SCAN's volumes for metals with moments on uranium ran from 4% too small to 7% too large.", "The moments on uranium are the spins alone, without the orbital moment, which opposes the spin and is usually as large or larger. The real moments on uranium, and their order, may be quite different, and in many such metals they vanish.", "DFT can miss strong correlation in the 5f bands of uranium, so the real states at the Fermi level may be quite different.", "r²SCAN+rVV10 can give a metal moments that are too large, or that the real one lacks, and can choose the wrong order."], "caution": "Some of these results are doubtful; see the notes after them.", "structure": {"cell": {"a": 8.04, "b": 4.51, "c": 8.585, "beta": 107.57}, "sites": [["Rb", "1a", 0, 0, 0], ["Tl", "1e", 0.5, 0.5, 0], ["Tl", "1g", 0.5, 0, 0.5], ["U", "1f", 0, 0.5, 0.5], ["Te", "2m", 0.2256, 0, 0.7089], ["Te", "2n", 0.2451, 0.5, 0.2959]], "relaxed_in": "r²SCAN+rVV10", "starting_structure": "a calculated one from the Alexandria database"}, "values": {"magnetic_order": "antiferromagnetic", "kind_of_order_is_decided_in_this_method": true, "net_moment_μB_per_formula_unit": 0.0, "site_moments_μB": {"U": [2.12, -2.12], "Te1": [0.08, -0.08], "Te2": [0.05, -0.05]}, "with_spin_orbit": {"sizes_of_spin_moments_μB": {"U": 1.95}}, "without_it_on_the_same_k_points": {"sizes_of_spin_moments_μB": {"U": 2.12}}, "list_of_orders": [{"order": "the ground state's order (spins opposed in none of the U–U pairs at 4.51 Å, none at 8.05 Å and all at 8.59 Å)", "energy_meV_per_magnetic_atom": -5.5}, {"order": "parallel spins", "energy_meV_per_magnetic_atom": 0}, {"order": "spins opposed in none of the U–U pairs at 4.51 Å, all at 8.05 Å and all at 8.59 Å", "energy_meV_per_magnetic_atom": 2.2}, {"order": "spins opposed in none of the U–U pairs at 4.51 Å, all at 8.05 Å and none at 8.59 Å", "energy_meV_per_magnetic_atom": 2.3}, {"order": "spins opposed in all of the U–U pairs at 4.51 Å, all at 8.05 Å and none at 8.59 Å", "energy_meV_per_magnetic_atom": 22}]}, "ground_state": {"method": "r²SCAN+rVV10", "program": "dft", "energy_above_hull_meV_per_atom": 81}, "notes_on_the_results": {"notes": ["By their coarse meshes of k-points, the list's energies can be several meV off.", "Spins are parallel out to 8.04 Å, and opposed in all of the U–U pairs at 8.59 Å and in none at 9.02 Å. The spins form alternating (001) layers, 8.2 Å apart.", "This is the lowest state found from ten collinear starts. The list's distances and energies, per U, are from rougher runs with fewer k-points, on the structure relaxed from parallel spins. With the two compared states relaxed and with the full k-points, this state lies 4.4 meV per U below parallel spins. The list leaves out further states, from +26 up."]}}